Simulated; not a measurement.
{"formula": "Sr3Cu2Sc2O5S2", "space_group": "I4/mmm", "property": "the gap in a hybrid whose exact exchange follows the crystal's screening at every distance", "method": {"name": "a range-separated dielectric-dependent hybrid, starting from the crystal as relaxed in r²SCAN", "program": "dft", "run_in": "DD-RSH-CAM with spin–orbit coupling", "in_general": "DD-RSH-CAM (Chen et al., 2018, Phys. Rev. Materials 2, 073803) has full exact exchange at short range, and at long range a share 1/ε∞, by r²SCAN. Elements beyond Ni bring spin–orbit coupling, except beside some lanthanides. Zero-point motion is omitted. On 37 semiconductors without O or Cu, at measured cells, its mean error was 0.16 eV, and plain HSE06's 0.22. Many oxides' gaps are 0.5 to 1 eV too wide. The DFT code gives the permittivity, the screening and the levels. Our own scripts fit the range, and find the band edges, taking levels between the k-mesh's points from a like hybrid of shorter range.", "caveats": ["In our tests DD-RSH-CAM gives Cu₂O its measured gap, but makes those of CuCl, CuBr and CuI 0.5 to 0.8 eV too wide."]}, "notes": ["The DFT code calculated the crystal as relaxed in r²SCAN, with no atom moved, and made its orbitals self-consistent in the dielectric-dependent hybrid DD-RSH-CAM. Here its share of exact exchange falls from 100% at short range to 19.6% at long range, and the rest is PBE's. The share is half way down when two electrons are 0.35 Å apart.", "In our tests DD-RSH-CAM gives Cu₂O its measured gap, but makes those of CuCl, CuBr and CuI 0.5 to 0.8 eV too wide."], "structure": {"cell": {"a": 4.068, "c": 25.936}, "sites": [["Sr", "2a", 0, 0, 0], ["Sr", "4e", 0, 0, 0.1445], ["Cu", "4d", 0, 0.5, 0.25], ["Sc", "4e", 0, 0, 0.4237], ["O", "2b", 0, 0, 0.5], ["O", "8g", 0, 0.5, 0.0864], ["S", "4e", 0, 0, 0.3009]], "relaxed_in": "r²SCAN", "starting_structure": "a measured one from the Crystallography Open Database"}, "values": {"band_gap_by_DD-RSH-CAM_in_eV": 4.05, "excess_of_the_least_direct_gap_over_the_band_gap_by_DD-RSH-CAM_in_eV": 0, "electronic_permittivity_by_r²SCAN": 5.09, "inverse_range_of_the_screening_in_Å⁻¹": 1.37}, "notes_on_the_results": {"notes": ["The share at long range is the inverse of the electronic permittivity, which by perturbation theory in r²SCAN is 5.09, the mean of the principal values 4.70, 5.29 and 5.29.", "The inverse range, μ = 1.37 Å⁻¹, is fitted to the screening, as calculated at 896 wavevectors in the random-phase approximation on r²SCAN's bands.", "Band gap in DD-RSH-CAM, with spin–orbit coupling: 4.05 eV, direct, at Γ. Without the coupling the band gap is 4.06 eV."]}, "run_times": {"this_calculation": ["r²SCAN DFPT permittivity and Born charges with their ground state (14 atoms, 100 k-points, further k-points of its own for the field's response): 31 s on 16 vCPUs (Intel Xeon).", "RPA@r²SCAN dielectric matrix at one q-point with its ground state (14 atoms, 9 k-points, 895 empty bands, 150 eV screening cutoff): 27 s on 16 vCPUs (Intel Xeon).", "DD-RSH-CAM single point (14 atoms, 49 k-points): 37 s on 16 vCPUs (AMD EPYC).", "DD-RSH-CAM's screened stand-in single point with band energies (14 atoms, 49 k-points, bands at 1 k-point): 68 s on 16 vCPUs (AMD EPYC).", "r²SCAN+SOC single point with band energies (14 atoms, 25 k-points, with a search for the band edges over many further k-points): 13 s on 16 vCPUs (AMD EPYC).", "DD-RSH-CAM+SOC single point (14 atoms, 49 k-points): 5.9 min on 16 vCPUs (AMD EPYC).", "Together these used 2.4 vCPU-hours."]}}